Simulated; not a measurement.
{"formula": "HoCo6Ge6", "space_group": "P6/mmm", "property": "relaxed structure and formation energy", "method": {"name": "r²SCAN", "program": "our DFT code", "known_error": "On magnetic metals in our tests, it missed measured formation enthalpies by 0.08 eV per atom and volumes by 2% on average. Its competing phases and elements may have used one too. Put on one zero, their energies agreed within 0.13 meV per atom in nine of ten, but about one magnetic run in fifty ended in another state."}, "notes": ["A learned potential took the relaxation's first steps, and DFT finished it. No distortion of lower symmetry was looked for, except any that an order of spins or orbitals brings, so the crystal may be unstable against one.", "The hull is built from a list of measured and predicted phases of these elements, in the same method. Most of those were relaxed by a learned potential and then loosely by DFT, which in a few left the potential's cell as it was.", "The states at the Fermi level are averaged over about 0.1 eV.", "A label such as Ge1 counts that element's sites, in the structure's order.", "The formation energy is relative to hcp Ho (taken without spin, though weak 5d moments would lower it by about 20 meV per atom), ferromagnetic fcc Co (lower in r²SCAN than its usual form) and diamond Ge.", "Ho is calculated as trivalent, with its 4f electrons held in the core, so their moment and levels are left out. Its PAW file is pslibrary's, regenerated with an added f projector that was set by agreement with VASP.", "Holding 4f in the core leaves false steps in formation energy from one lanthanide to the next. The energy above the hull mostly cancels these steps. r²SCAN puts the magnetic metals Cr, Fe and Co too low in energy beside many of their compounds, so one that has been made can seem unstable, most of all where that element is among its competing phases. In our tests, the formation energies of CoSb, Co₂P, Zr₂Co, HfCo₂, FeGe, FeSi and Cr₃Si lay about 0.1 to 0.2 eV per atom above measured ones, but those of Pt's alloys with Cr or Fe (CrPt₃, FePt, FePt₃ and Fe₃Pt) lay about as far below. A frozen 4f shell overstates the lanthanides' contraction. In our r²SCAN tests against measured cells, insulators' volumes were typically 2% too large with Pr or Nd and 1 to 2% too small with Dy to Tm, against 0.5% too large with Y, La or Lu.", "r²SCAN can give a metal moments that are too large, or that the real one lacks, and can choose the wrong order."], "values": {"formation_energy_eV_per_atom": -0.207, "energy_above_hull_meV_per_atom": 73, "band_gap_eV": 0.0, "states_at_fermi_level_per_eV_per_atom": 0.23, "unenhanced_sommerfeld_coefficient_mJ_per_K2_per_mol_of_atoms": 0.55, "density_g_per_cm3": 9.19, "volume_Å3_per_atom": 13.26, "magnetic_order_without_4f_moments": "antiferromagnetic", "kind_of_order_is_decided_in_this_method": true, "net_moment_without_4f_moments_μB_per_formula_unit": 0.0, "dimensions_of_bonding": 3, "is_polar": false, "nearest_neighbours_Å": {"Ge–Ge": 2.41, "Co–Ge": 2.43, "Ho–Ge": 2.68}, "neighbours": {"Ho": "8 Ge (2 at 2.68 and 6 at 2.92 Å) and 12 Co at 3.19 Å", "Co": "6 Ge (2 at 2.43, 2 at 2.44 and 2 at 2.63 Å), 4 Co at 2.53 Å and 2 Ho at 3.19 Å", "Ge1": "6 Co at 2.44 Å, 3 Ho at 2.92 Å and 3 Ge at 2.92 Å", "Ge2": "6 Co at 2.43 Å", "Ge3": "1 Ge at 2.41 Å, 6 Co at 2.63 Å and 1 Ho at 2.68 Å"}, "lowest_mixture_of_other_formulas": [{"formula": "CoGe", "space_group": "Pnma", "share_of_atoms": 0.615, "formation_energy_eV_per_atom": -0.104, "structure_is_by_analogy": true}, {"formula": "HoCo2Ge2", "space_group": "I4/mmm", "share_of_atoms": 0.385, "formation_energy_eV_per_atom": -0.559, "structure_is_from": "the Materials Project"}], "energy_above_that_mixture_meV_per_atom": 73}, "structure": {"cell": {"a": 5.061, "c": 7.773}, "sites": [["Ho", "1a", 0, 0, 0], ["Co", "6i", 0.5, 0, 0.2509], ["Ge", "2c", "1/3", "2/3", 0], ["Ge", "2d", "1/3", "2/3", 0.5], ["Ge", "2e", 0, 0, 0.3451]], "relaxed_in": "r²SCAN", "before_relaxation": {"source": "a calculated one from the Materials Project", "space_group": "P6/mmm", "cell": {"a": 5.085, "c": 7.866}, "sites": [["Ho", "1a", 0, 0, 0], ["Co", "6i", 0.5, 0, 0.2506], ["Ge", "2c", "1/3", "2/3", 0], ["Ge", "2d", "1/3", "2/3", 0.5], ["Ge", "2e", 0, 0, 0.3444]]}}, "notes_on_the_results": {"notes": ["Another structure of this formula, one built by analogy with a form of HoFe₆Ge₆, in space group Cmcm, is level with the crystal, and has nearly the same volume.", "The relaxed crystal is itself among the listed phases, one from the Materials Project, and the Materials Project or the COD lists a sample in its space group."]}, "run_times": {"relaxation_and_ground_state": ["The learned potential PET-OMat, first guess at the structure, which DFT may not use (13 atoms): 8 s on 4 vCPUs (AMD EPYC).", "Our DFT code, r²SCAN single point, 8 runs (13 atoms): from 12 s (245 k-points, light settings) to 29 s (700 k-points) on 4 vCPUs (AMD EPYC), summing to 3.0 min.", "Our DFT code, r²SCAN single point, 13 runs (spin-polarised): from 12 s (13 atoms, 245 k-points, light settings) to 79 s (26 atoms, 144 k-points, light settings) on 16 vCPUs (AMD EPYC), summing to 8.7 min.", "Our DFT code, r²SCAN relaxation, 9 runs: from 12 s (13 atoms, 320 k-points, 6 steps) to 4.1 min (26 atoms, 120 k-points, spin-polarised, 7 steps) on 16 vCPUs (AMD EPYC), summing to 12 min.", "Our DFT code, r²SCAN single point, 3 runs (13 atoms, 245 k-points, spin-polarised, light settings): 3.0 to 4.2 min each on 16 vCPUs (AMD EPYC), summing to 11 min.", "Our DFT code, r²SCAN relaxation (13 atoms, 320 k-points, spin-polarised, 6 steps): 15 min on 16 vCPUs (AMD EPYC).", "Our DFT code, r²SCAN single point with band energies (13 atoms, 600 k-points, bands at 244 k-points, spin-polarised): 80 s on 16 vCPUs (AMD EPYC).", "Together these used 13 vCPU-hours."]}}